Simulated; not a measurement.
{"property": "adsorption energy", "adsorbate": "InMe3", "adsorbate_name": "trimethylindium", "adsorbate_formula": "C3H9In", "surface": "dried amorphous SiO₂, with strained, exposed Si and 1.4 free OH per nm²", "series": ["Adsorption of the compounds MMe3 on dried amorphous SiO₂, with strained, exposed Si and 1.4 free OH per nm², changing the central atom M", "Adsorption of InMe3 on amorphous SiO₂, changing how the surface is ended"], "definition": "The energy of the slab with one adsorbate, less those of the relaxed clean slab and the free adsorbate, so that a negative one means binding. It has no zero-point, thermal or spin–orbit term.", "method": "Plane-wave PAW DFT, with a dipole correction and Gaussian smearing of 0.01 eV, extrapolated to none. r²SCAN+rVV10 relaxed the slabs at a cutoff of 570 eV with the Γ point. rev-vdW-DF2, RPBE-D3, HSE06-D3 and ωB97M-V are self-consistent single points on those structures, at 510 eV (570 for ωB97M-V). D3 is the dftd3 library's, with zero damping for RPBE and Becke–Johnson damping for HSE06. The free adsorbate is in a box, at Γ, relaxed from a conformer that the learned potential OrbMol chose. The DFT code's cutoffs are the middle of a smooth edge, and its single points have its search for lower electronic states. The slab's runs have no spin, and that with the adsorbate was tested for a magnetic state.", "slab": "The slab was cut from a glass that the learned potential PET-MAD-S 1.6 quenched from the melt, and that r²SCAN+rVV10 relaxed to zero stress. Its lower part is held, and the cut bonds there are capped with H or OH. That potential chose which silanols to condense, and annealed the top, and r²SCAN+rVV10 then chose among several forms. Its cell has 58 O, 29 Si and 8 H, and one adsorbate on one side, which is 0.69 per nm².", "search": "The learned potential PET-MAD with D3 and another learned potential proposed poses from 240 starts and 48 further moves. DFT took a few steps in 13 trials, and went on to relax 7. The search was for the whole molecule, and didn't look for its reactions, whose products may lie much lower. Starts were put in contact, so a barrier may lie between the gas and a structure here.", "known_errors": "Against 14 measured energies of small molecules on hydroxylated silica, r²SCAN+rVV10 failed our check. It missed them by 0.51 eV on average (95% of their mean), mostly binding too strongly, and changes between like cases by 0.30 eV (326%). The other methods' errors in the energies were 83% in rev-vdW-DF2, 78% in RPBE-D3, 101% in HSE06-D3 and 93% in ωB97M-V. All but one of those cases set a powder against the best site of a small patch of glass, which has deep hollows and strained Si. They leave out additions across a Si–O bond, by a rule made after the first results. On quartz, the one crystal, r²SCAN+rVV10's error was 5%. None of those adsorbates had In. In 76 adsorptions of molecules on silicon and, less often, its oxide and nitride, mostly weak ones, the mean differences from our values corrected to CCSD(T) were 8% (0.05 eV) for r²SCAN+rVV10, 10% for rev-vdW-DF2, 12% for ωB97M-V, 15% for RPBE-D3 and 17% for HSE06-D3. In 70 random cases, two searches that were at least as thorough as this one differed by over 0.05 eV in five (by up to 1.2 eV, or about 50%), and in a sixth only one of them found a minimum with the molecule whole. So a lower structure is missed in a few per cent or more. In 25 cases, 1.3 to 2 times the area moved the energy by 0.02 eV on average (1%), and 0.19 at most. In 27 cases on nine crystalline faces, a slab half as thick again moved it by 0.01 eV on average (1%) and 0.08 at most, but on rutile TiO₂(110) the thickness moved it by up to 0.3 eV (12%). ", "notes": ["This is one patch of 1.5 nm² of one glass, whose sites differ from each other and from other patches'. It has strained small rings, and hollows about 5 Å deep. Its two silanols are a vicinal pair, with no hydrogen bond. One top Si is strongly flattened, and may be unusually reactive.", "The energies here count from a higher, metastable form."], "adsorption_energy_eV": {"r²SCAN+rVV10": -0.84, "rev-vdW-DF2": -0.71, "RPBE-D3": -0.74, "HSE06-D3": -0.9, "ωB97M-V": -0.84}, "lower_product_from_another_start": {"about": "So in r²SCAN+rVV10 the whole adsorbate is at best metastable. The barrier to this wasn't calculated and may be high, and other products may lie lower.", "binding": "It is split into C2H6In (bonded to the surface's O) and CH3 (bonded to the surface's Si). Within the adsorbate 1 In–C bond opened. Within the slab 1 Si–O bond opened."}, "log10_of_the_desorption_rate_per_s": {"about": "Only an estimate, which takes the binding energy for the barrier. Its prefactor of 1e16 per second is assumed, and could be off by two or three powers of ten. Each 0.1 eV of error in the energy is about another, and r²SCAN+rVV10 mostly binds too strongly, so the true rate is probably higher, and may lie outside the range. A reaction may come first.", "150 °C": {"r²SCAN+rVV10": 6, "range_over_the_functionals": [5, 8]}, "300 °C": {"r²SCAN+rVV10": 9, "range_over_the_functionals": [8, 10]}}, "in_r²SCAN+rVV10": {"geometry": {"about": "A bond here is a distance within 0.4 Å of the sum of two covalent radii, or 0.3 Å with H, and a partial one within about 0.7 Å.", "binding": "Its In is near enough to the surface's O for a long or partial bond.", "bonds_to_the_surface": {"adsorbate In (which had bonds to 3 C) to surface O (which had bonds to 1 H and 1 Si)": {"ang": [2.58], "bond_index_ICOBI": [0.18]}}, "height_of_its_lowest_C_over_the_outermost_O_ang": -0.28, "its_most_changed_bonds_free_and_adsorbed_ang": {"In–C": [[2.169, 2.194], [2.169, 2.184], [2.169, 2.168]]}, "angles_free_and_adsorbed_deg": {"at its bonded In": [[119.3, 120.0, 120.7], [115.9, 120.3, 121.1]]}, "largest_move_in_the_slab_but_for_H_ang": {"O": 0.18}, "shortest_distance_to_its_periodic_images_ang": 7.62}, "parts_of_the_energy_eV": {"straining_the_slab": 0.03, "straining_the_adsorbate": 0.06, "joining_the_two_in_those_shapes": -0.93}, "rVV10's_term_within_the_whole_eV": -0.34, "bader_charges_e": {"net_on_the_adsorbate's_atoms": 0.01, "at_its_closest_bonds_before_and_after": {"adsorbate In (which had bonds to 3 C)": [1.23, 1.29], "surface O (which had bonds to 1 H and 1 Si)": [-1.43, -1.44]}}, "dipole_of_the_free_adsorbate_debye": 0.01, "shift_of_the_vacuum_level_on_adsorption_eV": 0.09, "other_relaxed_structures": [{"binding": "Its In is bonded to 1 O of the surface.", "closest_bonds": ["adsorbate In (which had bonds to 3 C) to surface O (which had bonds to 1 H and 1 Si), 2.48 Å"], "energy_from_the_same_zero_eV": -0.79}], "structure": {"about": "In Å, from the slab's nearest atom, with z along the outward normal.", "cell_ang": [[12.048, 0.0, 0.0], [-0.184, 12.041, 0.0], [0.0, 0.0, 31.0]], "adsorbate": ["In -3.95 -2.32 0.85", "C -4.67 -4.21 0.03", "H -3.85 -4.76 -0.43", "H -5.43 -4.05 -0.74", "H -5.11 -4.84 0.81", "C -4.31 -1.78 2.92", "H -3.45 -2.03 3.54", "H -5.18 -2.30 3.32", "H -4.47 -0.70 3.00", "C -2.34 -1.22 -0.16", "H -1.42 -1.61 0.30", "H -2.29 -1.39 -1.24", "H -2.41 -0.15 0.04"], "nearest_atoms_of_the_slab": ["H 0.00 0.00 0.00", "H -6.74 -2.23 0.33", "O -6.27 -1.39 0.23", "O -4.62 -1.97 -2.89", "O -4.30 -4.67 -3.36", "O -4.47 0.71 -1.90", "O 0.95 0.15 0.00", "O -3.39 -7.01 -2.32", "O 1.43 -2.43 -0.30", "Si -5.03 -3.28 -3.81", "O -6.63 -3.44 -3.69", "O -2.31 0.52 -3.90", "O -8.23 -5.00 -2.23", "Si -4.37 -6.31 -3.41", "Si -5.20 -0.43 -2.83", "O -3.93 2.95 -0.71", "Si 1.86 -0.90 -0.81", "O -5.90 -6.73 -3.07", "Si 1.13 -3.95 -0.82", "O -1.36 -7.47 -0.71", "Si -5.20 1.98 -1.16", "O -0.15 -5.02 -0.58", "Si -2.60 -8.21 -1.55", "Si -7.99 -4.30 -3.65"]}}, "orbital_levels_from_the_vacuum_eV": {"about": "A thin slab's edges differ from a thick crystal's, and may be those of either face. An empty level within 1.2 eV of the vacuum is left out.", "r²SCAN+rVV10": {"clean_slab_over_the_whole_zone": {"highest_filled": -8.0, "lowest_empty": -2.19}, "free_adsorbate": {"highest_filled": -6.04, "lowest_empty": -1.29}, "with_the_adsorbate_on_the_mesh": {"highest_filled": -6.05, "lowest_empty": -2.32, "shares_of_those_on_the_adsorbate": [0.98, 0.08]}}, "HSE06": {"clean_slab_over_the_whole_zone": {"highest_filled": -8.93, "lowest_empty": -2.01}, "free_adsorbate": {"highest_filled": -6.61, "lowest_empty": -1.21}, "with_the_adsorbate_on_the_mesh": {"highest_filled": -6.58, "lowest_empty": -2.12, "shares_of_those_on_the_adsorbate": [0.98, 0.09]}}}, "runs_below": "They are those on the slab with its adsorbate, and any that ran out of memory. The references' had like inputs, and are left out with their warnings. The first steps were stopped after six on purpose, which the DFT code can call a failure.", "run_times": ["relaxations with a learned potential, and not DFT (108 atoms): 45 s on one shared H100.", "search for poses with the learned potential PET-MAD-S 1.6.0 and D3 (108 atoms): 1,784 s on 16 vCPUs (AMD EPYC).", "r²SCAN+rVV10 first steps from several poses in the DFT code, 4 runs (108 atoms): 213 to 408 s each on 8 vCPUs (AMD EPYC).", "r²SCAN+rVV10 relaxation, 7 runs (108 atoms): 102 to 386 s each on 8 vCPUs (AMD EPYC).", "r²SCAN+rVV10 single point, 3 runs (108 atoms): 112 to 261 s each on 8 vCPUs (AMD EPYC).", "rev-vdW-DF2 and RPBE single points, 2 runs (108 atoms): 44 to 54 s each on 8 vCPUs (AMD EPYC, Intel Xeon).", "HSE06 single point, 2 runs (108 atoms): 14 to 17 s each on one H200.", "ωB97M-V single point, 2 runs (108 atoms): 23 to 24 s each on one H200."]}